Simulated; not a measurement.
{"formula": "C6H6MnO6S", "space_group": "Pnma", "property": "effective masses", "method": {"name": "r²SCAN+rVV10 without spin–orbit coupling or phonons, as the bare bands' conductivity masses, averaged over each edge's carriers at 300 K", "program": "The DFT code and BoltzTraP2 26.3.1"}, "notes": ["A carrier's mass is the harmonic mean over directions.", "The distance to the next band is the least at one k-point, among the states within 0.1 eV of the edge.", "The moments are held in their order, which a real crystal may have lost at 300 K. Another order, even of nearly the same energy, can halve or double a heavy mass.", "Values are capped at 50 mₑ. A heavier mass is only rough, and the interpolation's noise can make it far too light.", "Coordinates of k are in the reciprocal axes of the conventional cell.", "The remaining notes are on the crystal's structure and ground state.", "Without a U, the gap in r²SCAN+rVV10 of a compound with moments on an open d shell can be several times too narrow.", "r²SCAN+rVV10 can choose the wrong magnetic order, or give one to a crystal that really has none."], "caution": "Some of these results are doubtful; see the notes after them.", "structure": {"cell": {"a": 7.032, "b": 17.912, "c": 6.869}, "sites": [["Mn", "4a", 0, 0, 0], ["H", "8d", 0.0907, 0.0644, 0.3641], ["H", "8d", 0.1085, 0.5282, 0.6486], ["H", "8d", 0.2119, 0.6763, 0.8414], ["C", "8d", 0.2125, 0.1034, 0.7088], ["C", "8d", 0.2364, 0.7109, 0.9682], ["C", "8d", 0.2315, 0.1817, 0.6521], ["O", "8d", 0.0179, 0.5584, 0.7236], ["O", "8d", 0.1694, 0.0881, 0.8818], ["O", "8d", 0.2625, 0.5536, 0.0762], ["S", "4c", 0.2033, 0.25, 0.8243]], "relaxed_in": "r²SCAN+rVV10", "starting_structure": "a measured one from the Crystallography Open Database"}, "values": {"electron_mass_mₑ": 3.9, "electron_masses_by_direction_mₑ": {"along b": 3.0, "along a": 4.1, "along c": 5.3}, "electron_density_of_states_mass_mₑ": 4.4, "effective_density_of_conduction_states_at_300_K_per_cm3": 2.4e+20, "conduction_bottom_at": "Γ", "distance_to_the_next_conduction_band_of_its_spin_eV": 0.0, "hole_mass_mₑ": "over 50", "hole_masses_by_direction_mₑ": {"along c": 33, "along b": "over 50", "along a": "over 50"}, "hole_density_of_states_mass_mₑ": 18, "effective_density_of_valence_states_at_300_K_per_cm3": 2e+21, "valence_top_at": "zone-boundary point k = (0.5, 0.5, 0)", "distance_to_the_next_valence_band_of_its_spin_eV": 0.0}, "ground_state": {"method": "r²SCAN+rVV10", "program": "dft", "energy_above_hull_meV_per_atom": 133, "magnetic_order": "antiferromagnetic"}, "notes_on_the_results": {"notes": ["The valence band comes within 0.02 eV of its top at Γ too.", "Holes, whose edge lies at the zone-boundary point k = (0.5, 0.5, 0): 33.2 mₑ along c, 77 along b and 140 along a, with a harmonic mean of 60. Their band comes within 0.02 eV of that edge at Γ, where the gap counts as direct. Their density-of-states mass, with all bands and valleys, is 18.4 mₑ. Two bands of one spin meet at the edge, to within 5 meV.", "The gap of these bands, 1.57 eV, is well under HSE06's, 3.03, so their edges may be other states than the real ones, or have other shapes."], "on_the_method": {"known_error": "We have no test on magnets or on bands as narrow as its electrons' and holes', whose masses depend strongly on the functional, and whose real carriers often hop as small polarons."}}, "run_times": {"this_property": ["r²SCAN+rVV10 single point with band energies, 6 runs (80 atoms, 60 k-points, spin-polarised): from 48 s (bands at 6 k-points) to 5.4 min (bands at 320 k-points) on 16 vCPUs (AMD EPYC), summing to 17 min.", "BoltzTraP2, band interpolation and Boltzmann transport (80 atoms, 16 bands, 413 irreducible k-points): 17 s on 4 vCPUs (AMD EPYC).", "Together these used 4.6 vCPU-hours."]}}